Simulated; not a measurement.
{"formula": "LaP", "space_group": "Fm-3m", "property": "point defect", "of": {"defect": "Si on P's site"}, "method": {"name": "HSE06 supercell at one k-point, with the atoms held where r²SCAN+rVV10 left them after a search in PBEsol, and corrected for its size", "program": "VASP 6.6.1, with our DFT code for the band gap and the permittivities, and pydefect 0.10.1 for the correction", "known_error": "Only two deep acceptors' levels were checked, which were 0.06 and 0.13 eV deeper than measured; those tests had no host whose gap r²SCAN closes."}, "caution": "Some of these results are doubtful; see the notes after them.", "structure": {"cell": {"a": 6.05}, "sites": [["La", "4a", 0, 0, 0], ["P", "4b", 0.5, 0.5, 0.5]], "relaxed_in": "r²SCAN+rVV10", "starting_structure": "a measured one from the Crystallography Open Database"}, "values": {"host_band_gap_eV": 0.13, "stable_charges": [0], "further_charges_may_be_stable": true, "transition_levels": []}, "ground_state": {"method": "r²SCAN+rVV10", "program": "our DFT code", "energy_above_hull_meV_per_atom": 0, "magnetic_order": "none"}, "notes_on_the_results": {"notes": ["Charges from +3 to −1 were calculated, in a supercell of 54 atoms whose images lie 12.8 Å apart. There, at one mean-value k-point, away from Γ, VASP relaxed 17 defect structures with PBEsol, and then, with r²SCAN+rVV10, the best at each charge that the defect held. A relaxation stops, often at its first step in the second functional, once it is predicted to gain under 4 meV more in the first or 8 meV in the second, and that gain is counted. One that runs out of steps may have up to 50 meV left. The size correction (after Kumagai and Oba) uses a static permittivity of 58. Across a direct gap of only 0.32 eV that permittivity may be too large, and so the correction too small. It may also be unconverged.", "VASP then ran HSE06 on three of the defect's structures and on the perfect cell, with the atoms held. Those are the states that were stable in r²SCAN or might become so, and the hybrid hasn't tested any other charge. The valence-band top is the perfect cell's highest level, moved by r²SCAN's step from its k-point to the true top, and the gap of 0.1 eV is HSE06's by our DFT code.", "The defect is neutral at every Fermi level, with no level found in the gap. No positive state was found to be stable in the gap (though the crossing (+1/0) lies only 0.19 eV inside the valence band). No negative state was found to be stable in the gap (though the crossing (0/−1) lies only 0.22 eV inside the conduction band).", "Counting from the valence-band top, the study from r²SCAN+rVV10's energies, in the same gap, has no level in the gap.", "At a charge of 0, with one unpaired electron and 50% of the atoms' spin on one Si, it has 6 La at 3.08 to 3.11 Å, where P had 6 La at 3.03 Å.", "Much of the conduction-band bottom lies on La, whose 4f levels r²SCAN+rVV10 misplaces, so the defect's levels are less sure than usual. Not every starting structure settled in the search for a distortion that traps a hole at a charge of −1, so a lower state at a charge of 0 may have been missed.", "In our runs such a defect very seldom keeps an odd electron at every Fermi level, so another stable charge and its level may well have been missed. Only the nearest neighbours are listed, so longer bonds may be left out.", "In r²SCAN+rVV10 the crystal's bands meet or nearly do, so its step to the valence-band top is rough.", "The remaining notes are on the crystal's structure and ground state.", "The ground state's bands, in r²SCAN+rVV10, touch or overlap only slightly, and that functional can close a real gap."]}, "run_times": {"this_property": ["Our DFT code, r²SCAN single point, 2 runs (2 atoms): 4 s (6×6×6 k-mesh) and 7 s (16×16×16 k-mesh) on 4 vCPUs (AMD EPYC).", "Our DFT code, r²SCAN single point with band energies, 4 runs (2 atoms): from 4 s (9×9×9 k-mesh, bands at 3 k-points) to 6 s (9×9×9 k-mesh, bands at 132 k-points) on 4 vCPUs (AMD EPYC), summing to 20 s.", "Our DFT code, HSE06 single point with band energies, 4 runs (2 atoms, 7×7×7 k-mesh): from 13 s (bands at 2 k-points) to 34 s (bands at 6 k-points) on 16 vCPUs (AMD EPYC), summing to 84 s.", "Our DFT code, r²SCAN DFPT Γ-point phonons, permittivity and Born charges with their ground state (2 atoms, 9×9×9 k-mesh, 14×14×14 k-mesh for the density and further k-points of its own for the field's response): 19 s on 4 vCPUs (AMD EPYC).", "pydefect, finite-size charge corrections, 20 runs: 2 to 3 s each on 4 vCPUs, summing to 47 s.", "Its runs, timed or not, include those on the perfect crystal, and the semilocal search for the defect's structures."]}}